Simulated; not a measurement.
{"formula": "CaCd2", "space_group": "P6_3/mmc", "property": "plasma frequency and Fermi velocity", "method": {"name": "r²SCAN", "program": "The DFT code and BoltzTraP2 26.3.1", "known_error": "In our tests on 28 metals, its plasma frequencies missed the measured ones by 13% in the median and were mostly too high, most of all in the magnets Fe and FeSn, at 1.7 and 2.6 times the measured."}, "notes": ["BoltzTraP2 interpolated the bands from 416 irreducible k-points. The sums over the Fermi surface are at 300 K, without spin–orbit coupling. The plasma frequency is Drude's, unscreened. All electrons are taken to have one mean free path λ, which isn't calculated. Correlations that make electrons heavier are left out."], "structure": {"cell": {"a": 5.991, "c": 9.611}, "sites": [["Ca", "4f", "1/3", "2/3", 0.0601], ["Cd", "2a", 0, 0, 0], ["Cd", "6h", 0.83, 0.66, 0.25]], "relaxed_in": "r²SCAN", "starting_structure": "a calculated one from the Materials Project"}, "values": {"plasma_frequency_eV": 4.28, "rms_fermi_velocity_1e5_m_per_s": 6.54, "resistivity_times_mean_free_path_1e-16_ohm_m2": 19.2, "lowest_plasma_frequency_eV": 4.23, "highest_plasma_frequency_eV": 4.3, "resistivity_times_mean_free_path_along_best_axis_1e-16_ohm_m2": 19.0, "resistivity_times_mean_free_path_along_worst_axis_1e-16_ohm_m2": 19.3}, "ground_state": {"method": "r²SCAN", "program": "dft", "energy_above_hull_meV_per_atom": 0, "magnetic_order": "none"}, "notes_on_the_results": {"notes": ["The plasma frequency is 4.30 eV in the ab plane and 4.23 along c, with a root mean square of 4.28. On their own k-mesh, these sums have 0.41 states per eV and atom at the Fermi level.", "The resistivity times λ is 19.3 × 10⁻¹⁶ Ω m² in the ab plane and 19.0 along c, with a harmonic mean of 19.2."]}, "run_times": {"this_property": ["r²SCAN single point with band energies (12 atoms, 196 k-points, bands at 30 k-points): 23 s on 4 vCPUs (AMD EPYC).", "r²SCAN single point with band energies, 6 runs (12 atoms, 196 k-points): from 11 s (bands at 64 k-points) to 42 s (bands at 320 k-points) on 16 vCPUs (AMD EPYC), summing to 3.0 min.", "BoltzTraP2, band interpolation and Boltzmann transport, 4 runs (12 atoms): from 5 s (7 bands, 30 irreducible k-points) to 10 s (8 bands, 416 irreducible k-points) on 4 vCPUs (AMD EPYC), summing to 29 s.", "Together these used 51 vCPU-minutes."]}}